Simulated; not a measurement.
{"formula": "BaHfV2O8", "space_group": "P-3m1", "property": "effective masses", "method": {"name": "r²SCAN without spin–orbit coupling or phonons, as the bare bands' conductivity masses, averaged over each edge's carriers at 300 K", "program": "The DFT code and BoltzTraP2 26.3.1", "known_error": "In our tests against HSE06 with spin–orbit coupling, r²SCAN's mean masses were 8% off for the electrons of 12 semiconductors and 13% off for the holes of nine, which were mostly too light."}, "notes": ["A carrier's mass is the harmonic mean over directions.", "The distance to the next band is the least at one k-point, among the states within 0.1 eV of the edge.", "Values are capped at 50 mₑ. A heavier mass is only rough, and the interpolation's noise can make it far too light.", "The remaining notes are on the crystal's structure and ground state.", "In our tests on thirteen oxides of pentavalent V, the gap in r²SCAN was from 13% narrower than the measured one to 30% wider, and more often wider."], "structure": {"cell": {"a": 5.615, "c": 7.291}, "sites": [["Ba", "1a", 0, 0, 0], ["Hf", "1b", 0, 0, 0.5], ["V", "2d", "1/3", "2/3", 0.2482], ["O", "2d", "1/3", "2/3", 0.0231], ["O", "6i", 0.1644, 0.8356, 0.3215]], "relaxed_in": "r²SCAN", "starting_structure": "a calculated one, made by putting other elements into a structure from the Materials Project or the Crystallography Open Database and relaxing it with the learned potential PET-OMat"}, "values": {"electron_mass_mₑ": 1.5, "electron_masses_by_direction_mₑ": {"in the ab plane": 1.1, "along c": 3.5}, "electron_density_of_states_mass_mₑ": 2.4, "effective_density_of_conduction_states_at_300_K_per_cm3": 9.2e+19, "conduction_bottom_at": "Γ", "distance_to_the_next_conduction_band_eV": 0.0, "hole_mass_mₑ": 2.3, "hole_masses_by_direction_mₑ": {"in the ab plane": 1.6, "along c": "over 50"}, "hole_density_of_states_mass_mₑ": 4.1, "effective_density_of_valence_states_at_300_K_per_cm3": 2.1e+20, "valence_top_at": "Γ", "distance_to_the_next_valence_band_eV": 0.11}, "ground_state": {"method": "r²SCAN", "program": "dft", "energy_above_hull_meV_per_atom": 0, "magnetic_order": "none"}, "notes_on_the_results": {"notes": ["Two bands meet at the conduction bottom.", "Holes, whose edge lies at Γ: 1.57 mₑ in the ab plane and 150 along c, with a harmonic mean of 2.34. Their density-of-states mass, with all bands and valleys, is 4.09 mₑ. At the edge's own wavevector, the next band lies 0.25 eV lower. Among the states within 0.1 eV of the edge, that vertical distance falls to about 0.11 eV."]}, "run_times": {"this_property": ["r²SCAN single point with band energies (12 atoms, 4×4×4 k-mesh, bands at 38 k-points): 15 s on 4 vCPUs (AMD EPYC).", "r²SCAN single point with band energies, 4 runs (12 atoms, 4×4×4 k-mesh): from 8 s (bands at 130 k-points) to 14 s (bands at 320 k-points) on 16 vCPUs (AMD EPYC), summing to 42 s.", "BoltzTraP2, band interpolation and Boltzmann transport (12 atoms, 6 bands, 352 irreducible k-points): 6 s on 4 vCPUs (AMD EPYC).", "Together these used 13 vCPU-minutes."]}}